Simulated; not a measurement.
{"formula": "HgCrO4", "space_group": "Cmcm", "property": "large polarons", "method": {"name": "r²SCAN, by Fröhlich's model and Feynman's solution of it, from the band masses, the Born charges and the vibrations at Γ", "program": "dft", "known_error": "In our tests on six simple semiconductors and halides, the electrons' coupling lay within 20% of the value that follows from measurements in five (listed by Devreese, arXiv:cond-mat/0004497) and was half of it in CuCl (whose measured phonon we took from memory), and holes, edges of d or f bands and compounds of Pb, Bi or Po weren't tested."}, "notes": ["Spin–orbit coupling is left out. Where an edge is made of the levels of Hg, other than s levels, it can change that carrier's mass severalfold, and the other values change with the mass.", "Masses are in electron masses, at the polar phonons' energy from each band edge, and α is the Fröhlich coupling. The model leaves out short-range forces, which can trap a carrier whatever its α.", "Here k is in the reciprocal vectors of the cell that is given.", "The remaining notes are on the crystal's structure and ground state.", "The gap in r²SCAN is typically 20 to 30% too narrow, by our tests."], "structure": {"cell": {"a": 5.734, "b": 8.803, "c": 7.135}, "sites": [["Hg", "4a", 0, 0, 0], ["Cr", "4c", 0, 0.3624, 0.25], ["O", "8f", 0, 0.2583, 0.0637], ["O", "8g", 0.2403, 0.4716, 0.25]], "relaxed_in": "r²SCAN", "starting_structure": "a calculated one from the Materials Project"}, "values": {"electron_frohlich_coupling": 3.4, "electron_polaron_binding_meV": 145, "electron_polaron_mass_m_e": 4.5, "hole_frohlich_coupling": 2.93, "hole_polaron_binding_meV": 120, "hole_polaron_mass_m_e": 3.0, "mean_longitudinal_polar_phonon_meV": 39}, "ground_state": {"method": "r²SCAN", "program": "dft", "energy_above_hull_meV_per_atom": 0, "magnetic_order": "none"}, "notes_on_the_results": {"notes": ["ε∞ is 4.66 and ε₀ is 10.4, and 1/ε∞ − 1/ε₀, as a mean over directions, is 0.117. The longitudinal polar modes that screen most lie between 14 and 122 meV. One mean stands for them only roughly.", "Electrons, at the zone-boundary point k = (0, 1, 0): the conductivity mass is 1.5, and α uses ⟨√m⟩² = 2.1. Summed over the polar modes, α is 3.40, and with a mean phonon of 41 meV the length √(ħ/2mω) is 6.8 Å. The polaron is bound by 145 meV, and its mass is 4.5. With the band's anisotropy, the coupling adds to the polaron's mass, to first order, as α = 4.66 would in a round band. By direction and band, the masses run from about 0.72 to 12 or more, so one mass stands for them only roughly.", "Holes, at the zone-boundary point k = (0, 1, 0): the conductivity mass is 1.6, and α uses ⟨√m⟩² = 1.5. Summed over the polar modes, α is 2.93, and with a mean phonon of 39 meV the length √(ħ/2mω) is 8.1 Å. The polaron is bound by 120 meV, and its mass is 3.0.", "Each band within 0.12 eV of an edge is calculated out to 0.4 Å⁻¹ from it, and interpolated smoothly between the calculated directions. The conductivity mass is from the carriers' mean squared speed in those bands, by Boltzmann's weights. Their kT is set to two fifths of the phonons' energy, so that a parabolic band's current would be carried at that energy.", "For the coupling and the range of masses, a band is taken as a parabola in each direction, which understates α and the polaron's mass where it flattens further out. Where it doesn't reach the phonons' energy, the parabola is fitted where it comes nearest to that, and is rough. In the coupling, a split-off band counts by its Boltzmann factor at 300 K, or is left out if it's over 0.04 eV away and flat in some direction. A polaron's mass is the conductivity mass times the factor that Feynman's whole solution gives for the ellipsoid that best fits its band."]}, "run_times": {"this_property": ["r²SCAN DFPT Γ-point phonons, permittivity and Born charges with their ground state (12 atoms, 96 k-points, further k-points of its own for the field's response): 26 s on 16 vCPUs (AMD EPYC).", "r²SCAN single point with band energies (12 atoms, 48 k-points, bands at 56 k-points): 12 s on 4 vCPUs (AMD EPYC).", "Together these used 7.7 vCPU-minutes."]}}